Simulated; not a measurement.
{"formula": "C13H9N7O8S2Zn", "space_group": "C2/c", "property": "relaxed structure and formation energy", "method": {"name": "r²SCAN+rVV10", "program": "dft", "known_error": "On molecular and organic crystals with hydrogen in our tests, none with a Hubbard U, it put 14 formation energies 0.1 eV per atom below their measured enthalpies, and made volumes 5% too small, on average. Its competing phases and elements may have used any of our builds. Put on one zero, their energies agreed within 0.13 meV per atom in nine of ten, but about one magnetic run in fifty ended in another state."}, "notes": ["The hull is built from a list of measured and predicted phases of these elements, in the same method. Most of those were relaxed by a learned potential and then loosely by DFT, which in a few left the potential's cell as it was.", "The formation energy leaves out zero-point energy, which matters with so much hydrogen, and in our tests those of compounds rich in N–H bonds lay 0.06 to 0.19 eV per atom below their measured enthalpies.", "The cohesive energy is relative to free atoms, and not to free molecules.", "An organic compound can lie far above the hull and still keep, since its bonds change only over high barriers.", "The groups are judged by their atoms' distances, and leave out bonds to metals.", "A label such as C1 counts that element's sites, in the structure's order.", "The formation energy is relative to hcp Zn, graphite, O₂ molecules, N₂ molecules, H₂ molecules and orthorhombic S₈.", "Our list of phases has no other structure of this formula, so none was compared.", "In a crystal of molecules, the gap in r²SCAN+rVV10 was typically 35 to 45% narrower than by G₀W₀ in our tests."], "structure": {"cell": {"a": 17.991, "b": 13.035, "c": 7.54, "beta": 103.02}, "sites": [["Zn", "4e", 0, 0.2142, 0.25], ["C", "4e", 0, 0.5784, 0.25], ["C", "8f", 0.0575, 0.4185, 0.3575], ["C", "8f", 0.0602, 0.475, 0.8584], ["C", "8f", 0.1156, 0.3526, 0.478], ["C", "8f", 0.1523, 0.1872, 0.556], ["C", "8f", 0.203, 0.0309, 0.6553], ["C", "8f", 0.2487, 0.408, 0.2286], ["O", "8f", 0.0391, 0.104, 0.1059], ["O", "8f", 0.0727, 0.2433, 0.9853], ["O", "8f", 0.0844, 0.0951, 0.8628], ["O", "8f", 0.1687, 0.3912, 0.5911], ["N", "4e", 0, 0.3687, 0.25], ["N", "8f", 0.066, 0.1485, 0.9806], ["N", "8f", 0.1029, 0.2504, 0.4512], ["N", "8f", 0.1484, 0.085, 0.5358], ["H", "4e", 0, 0.6613, 0.25], ["H", "8f", 0.1074, 0.4344, 0.9426], ["H", "8f", 0.1061, 0.0477, 0.4452], ["H", "8f", 0.2037, 0.0517, 0.1479], ["H", "8f", 0.2014, 0.4338, 0.1241], ["S", "8f", 0.229, 0.2198, 0.7316]], "relaxed_in": "r²SCAN+rVV10", "before_relaxation": {"source": "a measured one from the Crystallography Open Database", "space_group": "C2/c", "cell": {"a": 18.328, "b": 13.161, "c": 7.619, "beta": 104.26}, "sites": [["Zn", "4e", 0, 0.2169, 0.25], ["C", "4e", 0, 0.5797, 0.25], ["C", "8f", 0.0568, 0.4213, 0.3586], ["C", "8f", 0.0594, 0.4732, 0.8602], ["C", "8f", 0.1153, 0.3558, 0.4801], ["C", "8f", 0.1518, 0.1917, 0.5614], ["C", "8f", 0.2023, 0.0372, 0.6645], ["C", "8f", 0.2488, 0.4021, 0.2253], ["O", "8f", 0.0394, 0.1066, 0.1114], ["O", "8f", 0.0741, 0.2443, 0.9968], ["O", "8f", 0.0878, 0.0971, 0.8789], ["O", "8f", 0.1684, 0.3949, 0.5907], ["N", "4e", 0, 0.3714, 0.25], ["N", "8f", 0.0679, 0.1502, 0.9915], ["N", "8f", 0.1018, 0.2543, 0.4547], ["N", "8f", 0.1469, 0.0911, 0.5447], ["H", "4e", 0, 0.6504, 0.25], ["H", "8f", 0.1, 0.4388, 0.9335], ["H", "8f", 0.1151, 0.0613, 0.475], ["H", "8f", 0.2051, 0.0333, 0.1678], ["H", "8f", 0.2079, 0.4252, 0.136], ["S", "8f", 0.2295, 0.2249, 0.7316]]}}, "values": {"formation_energy_eV_per_atom": -0.242, "energy_above_hull_meV_per_atom": 390, "cohesive_energy_eV_per_atom": 4.88, "band_gap_eV": 2.37, "gap_is_direct": false, "least_direct_gap_eV": 2.42, "density_g_per_cm3": 2.01, "volume_Å3_per_atom": 10.77, "magnetic_order": "none", "covalent_groups_of_non_metals_per_formula_unit": {"C13H9N5O2S2": 1, "NO3": 2}, "dimensions_of_bonding": 0, "is_polar": false, "nearest_neighbours_Å": {"N–H": 1.02, "C–H": 1.07, "C–O": 1.23, "O–N": 1.23, "C–N": 1.33, "C–S": 1.72, "Zn–N": 2.01}, "neighbours": {"Zn": "3 N (1 at 2.01 and 2 at 2.17 Å) and 4 O (2 at 2.02 and 2 at 2.65 Å) [2 more N at 2.71 Å]", "C1 and C3": "1 H at 1.08 Å and 2 C at 1.39 Å (C–C–C 118 to 120°)", "C2": "1 N at 1.33 Å and 2 C at 1.39 and 1.49 Å", "C4": "1 O at 1.23 Å, 1 N at 1.36 Å and 1 C at 1.49 Å", "C5": "2 N at 1.33 and 1.34 Å (122° apart) and 1 S at 1.74 Å", "C6": "1 H at 1.08 Å, 1 C at 1.35 Å and 1 N at 1.37 Å (C–C–N 113°)", "C7": "1 H at 1.07 Å, 1 C at 1.35 Å and 1 S at 1.72 Å (C–C–S 112°)", "O1": "1 N at 1.29 Å and 1 Zn at 2.02 Å (N–O–Zn 108°)", "O2": "1 N at 1.24 Å and 1 Zn at 2.65 Å (N–O–Zn 80°)", "O3": "1 N at 1.23 Å", "O4": "1 C at 1.23 Å", "N1 and N3": "2 C at 1.33 to 1.36 Å (117 to 122° apart) and 1 Zn at 2.01 to 2.17 Å", "N2": "3 O (1 at 1.23, 1 at 1.24 and 1 at 1.29 Å)", "N4": "1 H at 1.02 Å and 2 C at 1.34 and 1.37 Å (C–N–C 115°)", "H1, H2, H4 and H5": "1 C at 1.07 to 1.08 Å", "H3": "1 N at 1.02 Å, facing 1 O at 1.97 Å (N–H···O 136°)", "S": "2 C at 1.72 and 1.74 Å (91° apart)"}, "shortest_distances_of_other_pairs_Å": {"Zn–C": 2.91}, "lowest_mixture_of_other_formulas": [{"formula": "C3H3O3N3", "space_group": "C2/c", "share_of_atoms": 0.65, "formation_energy_eV_per_atom": -0.711, "structure_is_from": "the Materials Project"}, {"formula": "C", "share_of_atoms": 0.15}, {"formula": "NH4HCO3", "space_group": "Pccn", "share_of_atoms": 0.125, "formation_energy_eV_per_atom": -0.965, "structure_is_from": "the Materials Project"}, {"formula": "ZnS", "space_group": "F-43m", "share_of_atoms": 0.05, "formation_energy_eV_per_atom": -0.973, "structure_is_from": "the Materials Project"}, {"formula": "S", "share_of_atoms": 0.025}], "energy_above_that_mixture_meV_per_atom": 390}, "measured": ["Measured at an unlisted temperature: a = 18.328 Å, b = 13.161 Å, c = 7.619 Å and β = 104.26° (Bansal et al., Dalton transactions, 2014; COD 7032028). The relaxed volume is 3.3% smaller. In the measured cell, the relaxed fractional coordinates put every atom but H within 0.13 Å of its measured place, and every H within 0.31 Å. A measured place of H is often rough, above all where it was found with X-rays, which hardly see H and put it too near the atom that it is bonded to."], "notes_on_the_results": {"notes": ["DFT reaches this structure both by itself and after a learned potential has taken the relaxation's first steps. No distortion of lower symmetry was looked for, except any that an order of spins or orbitals brings, so the crystal may be unstable against one.", "Through its 4 O, Zn shares edges with 2 N. Through its 3 O, N2 shares an edge with 1 Zn. That count leaves out C and S.", "The strongest bonds, judged by their lengths, form separate ZnC₁₃O₈N₇H₉S₂ groups, and the shortest contact between those is H–H at 1.92 Å. Between atoms other than H it is O–N at 2.80 Å.", "No moments survive from a start with parallel spins.", "The band gap is indirect, from the zone-boundary point k = (1, 0, 0) to Γ. The least direct gap lies at a point near k = (0.12, 0, 0.13). Here k is in the reciprocal axes of the conventional cell."]}, "run_times": {"relaxation_and_ground_state": ["The learned potential PET-MAD, first guess at the structure, which DFT may not use (80 atoms): 28 s on 4 vCPUs (Intel Xeon).", "r²SCAN+rVV10 single point, 2 runs (80 atoms, 12 k-points, spin-polarised): 24 to 26 s each on 16 vCPUs (Intel Xeon).", "r²SCAN+rVV10 relaxation, 4 runs (80 atoms): from 24 s (9 k-points, 5 steps) to 47 s (9 k-points, 12 steps) on 16 vCPUs (Intel Xeon), summing to 2.4 min.", "r²SCAN+rVV10 single point with band energies, 3 runs (80 atoms, 12 k-points): from 28 s (bands at 30 k-points) to 42 s (bands at 31 k-points) on 16 vCPUs, summing to 1.7 min.", "Together these used 80 vCPU-minutes."]}}